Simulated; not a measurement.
{"formula": "LaZn4Ge3", "space_group": "P4/mmm", "property": "orbital make-up of the electronic states", "method": {"name": "r²SCAN, with Löwdin's projections of the states", "program": "our DFT code", "known_error": "In our tests on 61 crystals, our DFT code and VASP agreed within 0.05 eV on a centre and 1 point on a share nine times in ten, but another choice of orbitals often changes a share by 10 to 60% of itself, and typically moves a centre by 0.1 eV, or by 0.3 for an early metal's d and 0.7 for a metal's p."}, "notes": ["Our DFT code projects the states on free atoms' orbitals, made orthogonal by Löwdin's method, and our own script averages over energy, so counts and shares are approximate.", "A shell's centre is the mean energy of the middle 80% of its filled states, over all its element's atoms, and its marks are the means around their 10% and 90% points. Its count includes its share of the bonds, so a formally empty shell has one too.", "In our tests against measurement (in arXiv:1505.05245 and arXiv:2007.11150), r²SCAN put the d states of Zn and Cd 1.6 to 3.2 eV too high.", "Energies are from the Fermi level, and states are counted down to −12 eV, or −17 for La 5d, Zn 3d, Ge 4s and Ge 4p. A shell may have gaps between its marks, so its centre is a mean and needn't be a level. Weight in a distant band can pull a mark far out, and the centre too.", "Densities of states are of both spins, and are converged to about 5%, except beside narrow peaks and in dips. Those at the Fermi level are averaged over about 0.1 eV, so beside a steep edge they take in its tail.", "The rest of the states lies in shells that aren't named, such as most elements' outer s, or in no orbital, as between the atoms. Most metals' empty p shells aren't projected on, so their neighbours' counts and shares take in part of that weight.", "The d shell of La is wide enough to take in part of the neighbours' states, so its weight in the filled states and at the Fermi level can be too high.", "The f shell of La is empty in the free atom, so its count is mixed in from other states, and its weight in the filled states and at the Fermi level depends much on the projection."], "values": {"filled_shells": {"La 5d": {"electrons_per_atom": 2.3, "centre_eV": -3.4, "lower_mark_eV": -9.0, "upper_mark_eV": -0.9}, "La 4f": {"electrons_per_atom": 0.3, "centre_eV": -1.62, "lower_mark_eV": -5.3, "upper_mark_eV": -0.2}, "Zn 3d": {"electrons_per_atom": 10.0, "centre_eV": -8.16, "lower_mark_eV": -8.5, "upper_mark_eV": -7.8}, "Ge 4s": {"electrons_per_atom": 1.6, "centre_eV": -9.45, "lower_mark_eV": -11.4, "upper_mark_eV": -3.9}, "Ge 4p": {"electrons_per_atom": 3.6, "centre_eV": -3.78, "lower_mark_eV": -7.6, "upper_mark_eV": -1.3}}, "states_at_the_fermi_level_per_eV_per_atom": 0.22, "mean_states_per_eV_per_atom_in_ranges_from_the_fermi_level": {"−1.5 to 0 eV": 0.21, "−0.3 to 0 eV": 0.2, "0 to 0.3 eV": 0.24, "0 to 1.5 eV": 0.73}, "shares_at_the_fermi_level_percent": {"Ge 4p": 31, "La 5d": 20, "La 4f": 7, "Ge 4s": 4, "Zn 3d": 2, "the rest": 35}, "states_at_the_fermi_level_per_eV_per_atom_of_its_element": {"La 5d": 0.35, "La 4f": 0.13, "Zn 3d": 0.007, "Ge 4s": 0.023, "Ge 4p": 0.18}}, "structure": {"cell": {"a": 4.475, "c": 7.589}, "sites": [["La", "1a", 0, 0, 0], ["Zn", "4i", 0, 0.5, 0.3266], ["Ge", "1b", 0, 0, 0.5], ["Ge", "2h", 0.5, 0.5, 0.1615]], "relaxed_in": "r²SCAN", "starting_structure": "a calculated one from the Alexandria database"}, "ground_state": {"method": "r²SCAN", "program": "our DFT code", "energy_above_hull_meV_per_atom": 66, "magnetic_order": "none"}, "notes_on_the_results": {"notes": ["Within 1.5 eV of the Fermi level the density of states, per eV and atom and averaged over about 0.1 eV, is highest (2.54) at the upper end of that range. Within 1.5 eV of the Fermi level it is lowest (0.15) at −0.55 eV."]}, "run_times": {"this_property": ["Our DFT code, r²SCAN single point with density of states (8 atoms, 320 k-points, 2,025-point k-mesh for the density of states): 15 s on 16 vCPUs (Intel Xeon)."]}}